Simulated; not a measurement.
{"formula": "BaCaGa2Si2", "space_group": "P6_3/mmc", "property": "electric field gradients and quadrupole couplings", "method": {"name": "r²SCAN", "program": "dft", "known_error": "In our tests on 74 crystals, 83 quadrupole couplings of various elements lay typically 10% from the measured ones, and within 25% four times in five, though small ones can be far off."}, "notes": ["The gradients are for atoms at rest. Vzz is the tensor's principal value of largest size. A coupling is the size of eQVzz/h, for the isotope's tabulated quadrupole moment Q (Stone, IAEA, INDC(NDS)-0833, 2021)."], "caution": "Some of these results are doubtful; see the notes after them.", "values": {"sites": {"Ba": {"Vzz_1e21_V_per_m2": -3.14, "asymmetry": 0.0, "isotope": "137Ba", "quadrupole_coupling_size_MHz": 17.9, "highest_NQR_line_MHz": 8.96}, "Ca": {"Vzz_1e21_V_per_m2": 1.07, "asymmetry": 0.0, "isotope": "43Ca", "quadrupole_coupling_size_MHz": 1.06, "highest_NQR_line_MHz": 0.226}, "Ga": {"Vzz_1e21_V_per_m2": 3.3, "asymmetry": 0.0, "Vzz_axis": "along c", "isotope": "69Ga", "quadrupole_coupling_size_MHz": 13.6, "highest_NQR_line_MHz": 6.82}, "Si": {"Vzz_1e21_V_per_m2": -1.52, "asymmetry": 0.0}}}, "structure": {"cell": {"a": 4.173, "c": 19.072}, "sites": [["Ba", "2a", 0, 0, 0], ["Ca", "2b", 0, 0, 0.25], ["Ga", "4f", "1/3", "2/3", 0.1473], ["Si", "4f", "1/3", "2/3", 0.6278]], "relaxed_in": "r²SCAN", "starting_structure": "a calculated one from the Open Quantum Materials Database"}, "ground_state": {"method": "r²SCAN", "program": "dft", "energy_above_hull_meV_per_atom": 1, "magnetic_order": "none"}, "notes_on_the_results": {"notes": ["At Ga, a coarser mesh of k-points changes the gradient by 5%.", "By Löwdin's projections, Ga's p orbital along the axis of Vzz holds 0.85 electrons, and the two across it 0.76 each on average. These counts move charge from anions to cations, so they compare only between sites with like neighbours, and to about 0.03 electron. In our tests an imbalance of under 0.2 electron followed the gradient poorly.", "At Ba, Ca and Si, a coarser mesh of k-points may change the gradient by up to a quarter, or by 0.04 × 10²¹ V/m² where it is small."]}, "run_times": {"this_property": ["r²SCAN single point with electric field gradients (12 atoms, 900 k-points): 8 s on 16 vCPUs (AMD EPYC).", "r²SCAN single point with electric field gradients (12 atoms, 432 k-points): 17 s on 4 vCPUs (AMD EPYC).", "r²SCAN single point (12 atoms, 432 k-points): 15 s on 4 vCPUs (AMD EPYC).", "Together these used 4.3 vCPU-minutes."]}}